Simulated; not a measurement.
{"formula": "Cs2MnFe(CN)6", "space_group": "Fm-3m", "property": "magnetic ground state among collinear orders", "method": {"name": "r²SCAN", "program": "dft", "known_error": "On insulators without a U in our tests, it told rightly whether a magnet has a net moment or is an antiferromagnet in 124 of 135, missed measured ordered moments by 0.4 μB on average, and gave an order to 9 of 22 that really have none. Its competing phases and elements may have used one too. Put on one zero, their energies agreed within 0.13 meV per atom in nine of ten, but about one magnetic run in fifty ended in another state."}, "notes": ["The moments are spins alone, and a site's is that within a sphere whose radius is about 0.4 of its atom's shortest bond."], "caution": "Some of these results are doubtful; see the notes after them.", "values": {"magnetic_order": "ferromagnetic", "kind_of_order_is_decided_in_this_method": true, "net_moment_μB_per_formula_unit": 5.0, "magnetisation_T": 0.2, "site_moments_μB": {"Mn": 4.22, "Fe": 0.06}, "list_of_orders": [{"order": "parallel spins", "energy_meV_per_magnetic_atom": 0}, {"order": "spins opposed in half of the Mn–Mn pairs at 7.42 Å", "energy_meV_per_magnetic_atom": 0.7}, {"order": "spins opposed in 2/3 of the Mn–Mn pairs at 7.42 Å", "energy_meV_per_magnetic_atom": 0.8}]}, "structure": {"cell": {"a": 10.488}, "sites": [["Cs", "8c", 0.25, 0.25, 0.25], ["Mn", "4a", 0, 0, 0], ["Fe", "4b", 0.5, 0.5, 0.5], ["C", "24e", 0.3211, 0, 0], ["N", "24e", 0.2096, 0, 0]], "relaxed_in": "r²SCAN", "starting_structure": "a calculated one from the Materials Project"}, "ground_state": {"method": "r²SCAN", "program": "dft", "energy_above_hull_meV_per_atom": 0}, "notes_on_the_results": {"notes": ["By their coarse meshes of k-points, the list's energies can be several meV off.", "The spins lie 7.4 Å or more apart and hardly couple, so they would be paramagnetic at all but the lowest temperatures.", "This is the lowest state found from three collinear starts. The list's distances and energies, per Mn, are from rougher runs with fewer k-points, on the structure relaxed from parallel spins. With the full k-points, and relaxed only where that promised a gain, the best other state lies 0.7 meV per Mn higher.", "Without a U, the gap in r²SCAN of a compound with moments on an open d shell can be several times too narrow."]}}